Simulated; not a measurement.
{"series": "The ions of ZrCp₂₋ₙFₙ, in the gas", "what_changes": "the number of Cp ligands that F replaces, n", "about": "These values are gathered from the members' own records, and the series may have further members that aren't given here. A pair of members is compared in the methods that have both. The methods disagree on it if two put it in opposite orders, each by more than any stated margin, and it's otherwise too close to tell if one is within that margin. Signs are counted likewise. A percentage is null where the mean size is within the margin. Agreement between methods doesn't show that they're right.", "quantities": [{"quantity": "the vertical ionisation energy, in eV", "methods_and_checks": ["Single points in PySCF, in a triple-zeta basis with diffuse functions (quadruple zeta for CCSD(T)), on ωB97X-D3(BJ) structures, with a shared spin–orbit shift and, unless the value is vertical, zero-point energy. A member may never have been made. The check that follows covers only the members that are marked as within it. On 24 measured vertical ionisation energies of transition metals' compounds (d⁰ and d¹⁰ halides and oxides, metallocenes and two carbonyls), ωB97M-V is off by a mean of 0.22 eV (2.3%), which passes the limit of 5% that was set beforehand, as do its trends."], "members": [{"member": "ZrCp2", "ωB97M-V": 5.26, "PBE0-D3(BJ)": 5.34, "r²SCAN-D4": 5.42, "B2GP-PLYP-D3(BJ)": 5.27}, {"member": "ZrCpF", "ωB97M-V": 6.0, "PBE0-D3(BJ)": 6.16, "r²SCAN-D4": 6.25, "B2GP-PLYP-D3(BJ)": 6.14, "CCSD(T)": 6.21}], "agreement": {"margin": 0.05, "all methods": {"on_each_member's_sign": {"agree": 2, "disagree": 0}, "on_each_pair's_order": {"agree": 1, "disagree": 0}}, "PBE0-D3(BJ) against ωB97M-V": {"on_each_member's_sign": {"agree": 2, "disagree": 0}, "on_each_pair's_order": {"agree": 1, "disagree": 0}, "mean_difference": 0.12, "mean_absolute_difference_as_percent_of_the_mean_size": 2.1, "mean_absolute_difference_in_changes_between_members_as_percent_of_their_mean_size": 10.8}, "r²SCAN-D4 against ωB97M-V": {"on_each_member's_sign": {"agree": 2, "disagree": 0}, "on_each_pair's_order": {"agree": 1, "disagree": 0}, "mean_difference": 0.205, "mean_absolute_difference_as_percent_of_the_mean_size": 3.6, "mean_absolute_difference_in_changes_between_members_as_percent_of_their_mean_size": 12.2}, "B2GP-PLYP-D3(BJ) against ωB97M-V": {"on_each_member's_sign": {"agree": 2, "disagree": 0}, "on_each_pair's_order": {"agree": 1, "disagree": 0}, "mean_difference": 0.075, "mean_absolute_difference_as_percent_of_the_mean_size": 1.3, "mean_absolute_difference_in_changes_between_members_as_percent_of_their_mean_size": 17.6}}}, {"quantity": "the adiabatic ionisation energy, in eV", "methods_and_checks": ["Single points in PySCF, in a triple-zeta basis with diffuse functions (quadruple zeta for CCSD(T)), on ωB97X-D3(BJ) structures, with a shared spin–orbit shift and, unless the value is vertical, zero-point energy. A member may never have been made. Each ion has the lowest form that any start reached. Other isomers weren't searched for, and may lie lower. The check that follows covers only the members that are marked as within it. On 23 measured adiabatic ionisation energies of transition metals' compounds (small oxides, carbonyls, Cp compounds and three monofluorides), ωB97M-V is off by a mean of 0.22 eV (2.9%), which passes the limit of 5% that was set beforehand, as do its trends."], "members": [{"member": "ZrCp2", "ωB97M-V": 5.2, "PBE0-D3(BJ)": 5.25, "r²SCAN-D4": 5.32, "B2GP-PLYP-D3(BJ)": 5.19}, {"member": "ZrCpF", "ωB97M-V": 5.94, "PBE0-D3(BJ)": 6.07, "r²SCAN-D4": 6.19, "B2GP-PLYP-D3(BJ)": 6.09, "CCSD(T)": 6.15}], "agreement": {"margin": 0.05, "all methods": {"on_each_member's_sign": {"agree": 2, "disagree": 0}, "on_each_pair's_order": {"agree": 1, "disagree": 0}}, "PBE0-D3(BJ) against ωB97M-V": {"on_each_member's_sign": {"agree": 2, "disagree": 0}, "on_each_pair's_order": {"agree": 1, "disagree": 0}, "mean_difference": 0.09, "mean_absolute_difference_as_percent_of_the_mean_size": 1.6, "mean_absolute_difference_in_changes_between_members_as_percent_of_their_mean_size": 10.8}, "r²SCAN-D4 against ωB97M-V": {"on_each_member's_sign": {"agree": 2, "disagree": 0}, "on_each_pair's_order": {"agree": 1, "disagree": 0}, "mean_difference": 0.185, "mean_absolute_difference_as_percent_of_the_mean_size": 3.3, "mean_absolute_difference_in_changes_between_members_as_percent_of_their_mean_size": 17.6}, "B2GP-PLYP-D3(BJ) against ωB97M-V": {"on_each_member's_sign": {"agree": 2, "disagree": 0}, "on_each_pair's_order": {"agree": 1, "disagree": 0}, "mean_difference": 0.07, "mean_absolute_difference_as_percent_of_the_mean_size": 1.4, "mean_absolute_difference_in_changes_between_members_as_percent_of_their_mean_size": 21.6}}}, {"quantity": "the adiabatic electron affinity, in eV", "methods_and_checks": ["Single points in PySCF, in a triple-zeta basis with diffuse functions (quadruple zeta for CCSD(T)), on ωB97X-D3(BJ) structures, with a shared spin–orbit shift and, unless the value is vertical, zero-point energy. A member may never have been made. Each ion has the lowest form that any start reached. Other isomers weren't searched for, and may lie lower. The check that follows covers only the members that are marked as within it. On 36 measured adiabatic electron affinities of transition metals' compounds (mostly oxides and carbonyls, with only two halides), ωB97M-V is off by a mean of 0.20 eV (9.8%), which passes the limit of 12% that was set beforehand, as do its trends."], "members": [{"member": "ZrCp2", "ωB97M-V": 0.27, "PBE0-D3(BJ)": 0.43, "r²SCAN-D4": 0.52, "B2GP-PLYP-D3(BJ)": 0.37}, {"member": "ZrCpF", "note": "The methods disagree on the spin of ZrCpF⁻: the doublet is lower in ωB97M-V, by up to 0.08 eV. The relaxed ZrCpF⁻ is taken as the quartet in every method.", "ωB97M-V": 0.48, "PBE0-D3(BJ)": 0.63, "r²SCAN-D4": 0.67, "B2GP-PLYP-D3(BJ)": 0.48, "CCSD(T)": 0.57}], "agreement": {"margin": 0.05, "all methods": {"on_each_member's_sign": {"agree": 2, "disagree": 0}, "on_each_pair's_order": {"agree": 1, "disagree": 0}}, "PBE0-D3(BJ) against ωB97M-V": {"on_each_member's_sign": {"agree": 2, "disagree": 0}, "on_each_pair's_order": {"agree": 1, "disagree": 0}, "mean_difference": 0.155, "mean_absolute_difference_as_percent_of_the_mean_size": 41.3, "mean_absolute_difference_in_changes_between_members_as_percent_of_their_mean_size": 4.8}, "r²SCAN-D4 against ωB97M-V": {"on_each_member's_sign": {"agree": 2, "disagree": 0}, "on_each_pair's_order": {"agree": 1, "disagree": 0}, "mean_difference": 0.22, "mean_absolute_difference_as_percent_of_the_mean_size": 58.7, "mean_absolute_difference_in_changes_between_members_as_percent_of_their_mean_size": 28.6}, "B2GP-PLYP-D3(BJ) against ωB97M-V": {"on_each_member's_sign": {"agree": 2, "disagree": 0}, "on_each_pair's_order": {"agree": 1, "disagree": 0}, "mean_difference": 0.05, "mean_absolute_difference_as_percent_of_the_mean_size": 13.3, "mean_absolute_difference_in_changes_between_members_as_percent_of_their_mean_size": 47.6}}}, {"quantity": "the peak of the total cross section for ionisation by electrons, in Å²", "methods_and_checks": ["The binary-encounter-Bethe (BEB) model, on PySCF's Hartree–Fock orbitals with its threshold moved to DFT's ionisation energy, or on G₀W₀'s levels from ωB97X-D3(BJ). Both have core potentials beyond Ne. On 1 measured peak cross section of a transition metal's compound, BEB on Hartree–Fock's levels is off by 0.30 Å² (2.0%), but that is too few to judge."], "members": [{"member": "ZrCp2", "BEB on Hartree–Fock's levels": 27.9, "BEB on G₀W₀'s levels": 32.0}, {"member": "ZrCpF", "BEB on Hartree–Fock's levels": 16.2, "BEB on G₀W₀'s levels": 18.6}], "agreement": {"BEB on G₀W₀'s levels against BEB on Hartree–Fock's levels": {"on_each_member's_sign": {"agree": 2, "disagree": 0}, "on_each_pair's_order": {"agree": 1, "disagree": 0}, "mean_difference": 3.25, "mean_absolute_difference_as_percent_of_the_mean_size": 14.7, "mean_absolute_difference_in_changes_between_members_as_percent_of_their_mean_size": 14.5}}}, {"quantity": "the mean static electronic polarisability, in Å³", "methods_and_checks": ["ωB97M-V without its VV10 term, in PySCF, with all electrons in x2c-TZVPPall and diffuse functions. The polarisability is the electronic part alone, from the dipole in small static fields. The check that follows covers only the members that are marked as within it. On 16 measured polarisabilities (of hydrides, halides, three metallocenes and OsO4), ωB97M-V is off by a mean of 0.31 Å³ (3.6%), which passes the limit of 6% that was set beforehand, as do its trends."], "members": [{"member": "ZrCp2", "ωB97M-V": 23.1}, {"member": "ZrCpF", "ωB97M-V": 16.5}]}]}